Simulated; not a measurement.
{"formula": "Cs2In2Bi2O", "space_group": "C2/m", "property": "Bader charges", "method": {"name": "r²SCAN+rVV10, with Bader's analysis of the density", "program": "our DFT code", "known_error": "In our tests on over 100 crystals, our DFT code's and VASP's mean charges of an element differed by 0.01 e in the median, and by about 0.3 e at most, in perchlorates, where our DFT code's match a calculation with all the electrons."}, "notes": ["A Bader charge is not an oxidation state: in a salt it's usually smaller, and in an alloy it also counts how the atoms share the space.", "Our own script averages the atoms' charges, and gives any maximum of the density on a bond between two like atoms of a non-metal or metalloid to those atoms.", "The values leave out spin–orbit coupling.", "The remaining notes are on the crystal's structure and ground state.", "The ground state's two gaps alone don't show whether spin–orbit coupling has inverted the bands.", "Without spin–orbit coupling, the gap in r²SCAN+rVV10 of a compound of Pb, Bi or Po can be far wider than the real one, as it is in PbTe and Bi₂Te₃.", "With spin–orbit coupling a gap in r²SCAN+rVV10 is usually too narrow, unless the bands are inverted, so it needn't be nearer the real one than the gap without."], "values": {"mean_charges_e": {"Cs": 0.73, "In": 0.69, "Bi": -0.75, "O": -1.33}, "mean_basin_volumes_Å3": {"Cs": 38.0, "In": 24.9, "Bi": 47.8, "O": 18.2}}, "structure": {"cell": {"a": 13.781, "b": 4.734, "c": 8.656, "beta": 121.93}, "sites": [["Cs", "4i", 0.4546, 0, 0.7104], ["In", "4i", 0.1697, 0, 0.0645], ["Bi", "4i", 0.1918, 0, 0.7358], ["O", "2a", 0, 0, 0]], "relaxed_in": "r²SCAN+rVV10", "starting_structure": "a calculated one from the Alexandria database"}, "ground_state": {"method": "r²SCAN+rVV10", "program": "our DFT code", "energy_above_hull_meV_per_atom": 21, "magnetic_order": "none"}, "run_times": {"this_property": ["Our DFT code, r²SCAN+rVV10 single point with Bader charges (7 atoms, 192 k-points): 31 s on 4 vCPUs (Intel Xeon)."]}}